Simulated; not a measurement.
{"formula": "Ca3Mg2Ag3", "space_group": "P6_3/mcm", "property": "optical response and colour of a metal", "method": {"name": "r²SCAN", "program": "dft", "known_error": "In our tests on 21 metals, its reflectance near 633 nm missed the measured one by 4 percentage points in the median, but by 19 to 28 in copper, TiN and AuAl₂, and in an earlier test by 38 in VN."}, "notes": ["The spectrum is that of independent particles, without local fields or spin–orbit coupling. The free electrons' damping isn't calculated, but taken as 0.1 eV. The transitions between bands are smeared by 0.1 eV, and their lifetimes, which would smooth peaks and dips, are left out.", "A reflectance is a flat surface's at normal incidence, and the colour is that of its mirror reflection in daylight. They and ε are means over polarisations. The film is free-standing and has that mean ε, and the sunlight is AM1.5G. The sphere is far smaller than the wavelength, and a value for a range is a mean over photon energy.", "r²SCAN puts the filled d bands of Ag too high, so any transitions from them begin too low, in a true metal by some tenths of an eV.", "The lowest plasmon is taken as the first energy at which ε₁ rises through zero with an ε₂ under 2, or under 5 if that zero is sharp. The strongest peak of energy loss can lie far higher. Over 8 eV ε₁ often grazes zero, so the plasmon can be many eV wide, and another zero could have counted. Its energy hasn't been tested against measurement."], "structure": {"cell": {"a": 8.759, "c": 6.028}, "sites": [["Ca", "6g", 0.2649, 0, 0.25], ["Mg", "4d", "1/3", "2/3", 0], ["Ag", "6g", 0.5975, 0, 0.25]], "relaxed_in": "r²SCAN", "starting_structure": "a calculated one from the Alexandria database"}, "values": {"unscreened_plasma_energy_of_free_electrons_eV": 4.01, "least_unscreened_plasma_energy_over_polarisations_eV": 3.89, "polarisation_of_plasmon_and_onset": "none, as they are those of the mean ε", "lowest_plasmon_eV": 9.28, "interband_onset_eV": null, "reflectance_percent": {"450 nm": 66, "550 nm": 73, "633 nm": 77, "650 nm": 76}, "permittivity_at_633_nm": {"ε1": -15, "ε2": 10}, "interband_ε2": {"0.5 eV": 95, "0.75 eV": 59, "1 eV": 34, "1.25 eV": 21, "1.5 eV": 13, "2 eV": 9.1, "3 eV": 4.1, "5 eV": 2.9}, "plasmonic_quality_−ε1/ε2_at_633_nm": 1.4, "colour_CIELAB": {"L*": 89, "a*": 0, "b*": 6, "C*": 6}, "sunlight_absorbed_by_an_opaque_piece_percent": 25, "daylight_through_a_10_nm_film_percent": 41, "width_of_hyperbolic_range_eV": 0.0, "absorption_of_a_small_sphere_in_water_um2_per_um3": {"400 to 700 nm": 32, "700 to 1350 nm": 4.3}, "mean_interband_ε2_from_800_to_2500_nm": 39}, "ground_state": {"method": "r²SCAN", "program": "dft", "energy_above_hull_meV_per_atom": 27, "magnetic_order": "none"}, "notes_on_the_results": {"notes": ["The free electrons' plasma energy is 4.01 eV (4.1 across c and 3.9 along c). The mean ε₁ first rises through zero at 4.98 eV, but with an ε₂ of 2.9 that is too damped to count as a plasmon. With such a loss a zero counts only if its width is under a fifth of its energy, and this one's width is more than that energy. The lowest zero that is sharp, or has little loss, is the plasmon at 9.28 eV.", "Up to 8 eV, the mean ε₂ of the transitions between bands has a local peak of 3.3 at 5.3 eV. It is already over 1 at 0.3 eV, the lowest energy that is looked at, so no onset is given. A clear window, in which it stays under 1 just above the plasmon, is looked for only where the plasmon lies under 5 eV.", "At 633 nm, depending on the polarisation, it reflects 80% across c and 71% along c, a contrast of 9 points.", "Between 0.5 and 5 eV, a small sphere of it in water absorbs with its most prominent peak at 3.76 eV, where its cross-section for each volume is 148 μm² per μm³ and ε is −2.7 + 2.3i. The sphere's plasmon needs ε₁ near −3.5 and a small ε₂.", "From 4.58 eV to 5.07 eV, ε₁ is negative for one polarisation and positive for another, and that is the widest of several such stretches. But to count as hyperbolic it has to be larger in size than ε₂ in both, and no such range is 0.05 eV wide. Within that stretch it comes nearest at 4.92 eV, where ε is −0.28 + 2.5i across c and 0.37 + 3.2i along c."]}, "run_times": {"this_property": ["r²SCAN single point with independent-particle optics (16 atoms, 175 k-points, 249 bands, k·p interpolation between the k-points): 2.3 min on 4 vCPUs (AMD EPYC)."]}}